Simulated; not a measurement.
{"formula": "MgTiZn6", "space_group": "P4/mmm", "property": "Bader charges", "method": {"name": "r²SCAN, with Bader's analysis of the density", "program": "our DFT code", "known_error": "In our tests on over 100 crystals, our DFT code's and VASP's mean charges of an element differed by 0.01 e in the median, and by about 0.3 e at most, in perchlorates, where our DFT code's match a calculation with all the electrons."}, "notes": ["Sites are numbered by element in the order of the structure's list, and are given only where an element's atoms differ by 0.05 e or more.", "A Bader charge is not an oxidation state: in a salt it's usually smaller, and in an alloy it also counts how the atoms share the space.", "Our own script averages the atoms' charges, and gives any maximum of the density on a bond between two like atoms of a non-metal or metalloid to those atoms.", "Electrons between the atoms, as in an electride, count as an atom's unless the density has a maximum there."], "structure": {"cell": {"a": 4.032, "c": 7.44}, "sites": [["Mg", "1a", 0, 0, 0], ["Ti", "1b", 0, 0, 0.5], ["Zn", "1c", 0.5, 0.5, 0], ["Zn", "1d", 0.5, 0.5, 0.5], ["Zn", "4i", 0, 0.5, 0.2573]], "relaxed_in": "r²SCAN", "starting_structure": "a calculated one from the Alexandria database"}, "values": {"mean_charges_e": {"Mg": 1.59, "Ti": 1.21, "Zn": -0.47}, "charges_of_unlike_sites_e": {"Zn1": -0.52, "Zn2": -0.24, "Zn3": -0.51}, "mean_basin_volumes_Å3": {"Mg": 5.7, "Ti": 11.3, "Zn": 17.3}}, "ground_state": {"method": "r²SCAN", "program": "our DFT code", "energy_above_hull_meV_per_atom": 71, "magnetic_order": "none"}, "run_times": {"this_property": ["Our DFT code, r²SCAN single point with Bader charges (8 atoms, 784 k-points): 21 s on 4 vCPUs (AMD EPYC)."]}}